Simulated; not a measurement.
{"film": "amorphous In–Ga–Zn oxide (In:Ga:Zn = 1:1:4)", "defect": "one added H", "method": "Plane-wave PAW DFT in VASP 6.6.1, with the potentials In_d, Ga_d_GW, Zn, O and H, at 450 eV, in a periodic amorphous cell of about 72 metal atoms, made self-consistent at the one k-point (¼, ¼, ¼). Each run begins with a rough one in PBEsol, which in a charged cell gives a BRMIX warning, as it starts from neutral atoms. Every run is a single point at a structure that r²SCAN relaxed in our DFT code, in a cell that a learned potential had quenched. A defect's structure is a minimum from a search about one site. It needn't be the lowest there, nor its charge the stable one. The cell has one defect for about 100 O, and a uniform background cancels any charge. Its O are matched to the perfect film's by the least movement, which also names any vacant site, and a distance from the defect is from the nearest of that site and its H. r²SCAN and LAK are meta-GGAs, and HSE06 is a screened hybrid. A shift is a core electron's binding energy, as XPS sees it, less its element's mean in the perfect cell. An initial-state shift has no hole, and is that of the depth of r²SCAN's 1s level, for the metals too. A shift with the hole comes from the cost in total energy of taking an electron from one atom's O 1s, In 3d, Ga 2p or Zn 2p shell and out of the cell, while the valence electrons relax, without spin, and the atoms and the other core electrons are held. That cost less the 1s level's depth is set against its mean over eight O, or two atoms of that metal, drawn at random from the perfect cell, and the difference is added to the initial-state shift. A defect's cell is aligned with the perfect one on the levels of the half of the atoms that lie furthest from the defect. The atoms described are any hydroxyl's O, the nearest metal to any H on metal and, where electrons are trapped, the nearby metal or pair of metals whose spheres gain most s electrons in r²SCAN. Beside an H, those must also match the metals that hold the electrons in our DFT code. If that leaves no O or no metal, the most changed one is added, which is that within 4 Å whose 1s level the defect moves most, up or down. In, Ga and Zn count as bonded to O within 2.65, 2.35 and 2.5 Å, and to H within 2.45, 2.2 and 2.25, and H to O within 1.3.", "film's_making": "The film is modelled by 6 cubic, periodic and stoichiometric cells of 156 atoms, with no surface and no hydrogen of their own. A learned potential cooled each from a melt, at 10 K/ps from 1,900 to 700 K, at no pressure. 2 more of this film's cells were dropped for beginning to crystallise. r²SCAN relaxed the cells to zero pressure, though a cube keeps a shear stress of about 1 GPa, and aged them: it put a vacancy (neutral, and +2) or a proton at each O, or a hydride beside each metal atom, relaxed, undid that and relaxed again, and kept any form that was over 0.04 eV lower with no O–O or metal–metal bond. A wider search can still find lower ones. A sputtered or ALD film isn't made so, and its structure may differ.", "known_errors": "An initial-state shift can have the wrong sign beside a defect: in our first 450 or so defects, r²SCAN's hole added 0.4 to 1.0 eV at a hydroxyl, and took 0.3 to 1.0 eV from a metal with trapped electrons, 0.2 ± 0.1 from a hydride's metal and 0.1 ± 0.2 from an O beside a vacancy. Beside a charged defect that was alone, with no free carriers, the shifts would be roughly 0.2 eV higher for each positive charge and lower for each negative one, which can be 100% of them, and that isn't added. The few drawn atoms leave the zero of the shifts with a hole unsure by about 0.04 eV, or 8% of a shift of 0.5 eV. In five defects' cells, a cutoff of 600 eV or four k-points moved r²SCAN's shifts by at most 0.01 eV, or 2% of their mean size. Between gases, such shifts were within about 5% of those of PySCF with all electrons, though each metal had only two or three gases. No larger cell was tried, and no second code has repeated a film.", "lab_check": "Against hydroxyls' measured O 1s shifts in eight crystalline hydroxides and oxyhydroxides, r²SCAN's were 14% (0.16 eV) off on average, mostly too small, which passes our bar of 25%. LAK's and HSE06's were 12% off. In amorphous InGaZnO₄, ZnGa₂O₄ and ZnAl₂O₄, seven separations of O 1s from a metal's line, less the same in that metal's own oxide, were 92% (0.23 eV) off in r²SCAN, which misses that bar, though the sources themselves scatter by 0.1 to 0.3 eV. The shifts of metal–metal bonds in GaSe and InSe had the right sign and were 33% too small, but are too few for a test. No shift at a vacancy or a hydride was checked.", "series": "XPS shifts: added H atoms in amorphous In–Ga–Zn oxide (In:Ga:Zn = 1:1:4)", "cell": {"name": "cell 4, site 130", "atoms_with_no_defect": "In12 Ga12 Zn48 O84", "side_Å": 12.52, "film's_density_g/cm³": 5.7}, "charge": "−1", "hydrogen_is": "H on metal", "atoms_within_4_Å_of_the_defect_or_described_below,_by_their_numbers_in_this_cell,_xyz_in_Å": "H 156: 0.00 0.00 0.00; Zn 37: -0.67 1.39 -0.43; Zn 29: 1.27 0.13 1.17; O 116: -0.20 -0.13 2.61; O 142: 2.30 -1.40 0.41; O 84: -2.15 0.72 -1.65; O 88: 0.04 -1.35 -2.46; Zn 27: -1.53 -2.43 -0.05; O 113: 2.53 1.41 0.24; O 130: -2.31 1.43 1.11; O 127: 0.06 3.10 -0.58; Ga 23: -3.16 0.38 -0.19; O 126: -2.84 -1.29 0.73; In 2: -2.45 -0.24 2.55; O 96: -0.10 -3.57 -0.57; In 9: 3.68 -0.09 -0.82; In 4: -2.01 -0.87 -3.07; Ga 18: 1.29 -0.56 -3.54; Ga 17: 2.02 -2.96 1.31; O 72: 2.67 0.50 2.76; Ga 22: 0.65 -3.11 -2.22; O 92: 0.58 -2.92 2.50; O 97: -2.43 -2.52 -1.86; Zn 53: -0.41 1.58 3.63; Ga 19: -0.15 -1.70 3.61", "about_this_form": ["This form came from a search for H on metal, which usually isn't the lowest at this charge: in r²SCAN a hydroxyl beside a metal–metal bond is often lower.", "The film doesn't go back once this defect is undone, so its changes include a lasting rearrangement."], "atoms": [{"line": "O 1s of atom 92", "is": "the most changed O within 4 Å", "neighbours_(and_how_many_O_each_metal_has)": "Ga at 1.81 Å (4 O), Ga at 1.87 Å (4 O), Zn at 1.99 Å (4 O)", "from_the_defect_Å": 3.89, "in_the_perfect_film": "Ga at 1.87 Å (4 O), Ga at 1.96 Å (4 O), Zn at 2.07 Å (4 O), Zn at 2.08 Å (4 O)", "moved_from_there_Å": 0.33, "initial-state_shift_in_r²SCAN_eV": 0.5, "of_which_the_change_from_the_perfect_film_eV": -0.92, "shift_with_the_hole_eV": {"r²SCAN": 0.82, "LAK": 0.86, "HSE06": 0.86}}, {"line": "Zn 2p of atom 37", "is": "the nearest metal to an H on metal", "neighbours": "O at 1.87, 2.03 and 2.24 Å; H at 1.60 Å; nearest metal Ga at 2.69 Å", "from_the_defect_Å": 1.6, "in_the_perfect_film": "O at 1.91, 1.93, 1.96 and 2.23 Å; nearest metal In at 3.00 Å", "moved_from_there_Å": 1.11, "initial-state_shift_in_r²SCAN_eV": 0.67, "of_which_the_change_from_the_perfect_film_eV": 0.86, "shift_with_the_hole_eV": {"r²SCAN": 0.38, "LAK": 0.34, "HSE06": 0.36}}], "other_atoms_within_4_Å": {"columns": "the atom (and its neighbours), its distance from the defect in Å, its initial-state shift in r²SCAN, and the change in that from the perfect film, in eV", "rows": ["Zn 29 (4 O and 1 H, was 4 O) 1.73 0.21 -0.09", "O 116 (InGaZn2) 2.62 0.39 -0.35", "O 142 (InGaZn) 2.72 -0.27 -0.11", "O 84 (InGaZn) 2.80 -0.03 0.41", "O 88 (InGa2) 2.81 -0.01 0.10", "Zn 27 (4 O) 2.87 0.59 -0.08", "O 113 (In2Zn2) 2.90 -0.33 -0.25", "O 130 (InGaZn2, was InZn2) 2.93 0.20 0.75", "O 127 (In2Zn) 3.16 -0.18 0.08", "Ga 23 (4 O) 3.19 0.20 0.12", "O 126 (InGaZn2) 3.20 0.74 0.01", "In 2 (6 O) 3.54 0.18 0.27", "O 96 (InGaZn2) 3.61 -0.08 0.09", "In 9 (6 O) 3.77 0.04 -0.05", "In 4 (5 O, was 6 O) 3.77 0.06 0.03", "Ga 18 (4 O) 3.81 -0.41 0.12", "Ga 17 (4 O) 3.81 0.22 -0.23", "O 72 (GaZn3) 3.87 0.24 -0.02", "Ga 22 (4 O) 3.88 -0.14 0.09", "O 97 (In2Zn2, was In2GaZn) 3.96 -0.55 -0.36", "Zn 53 (4 O) 3.98 -0.09 -0.05", "Ga 19 (4 O) 3.99 0.44 -0.33"]}, "initial-state_shifts_in_r²SCAN_of_the_cell's_84_O": {"mean_change_from_the_perfect_film_of_the_12_within_4_Å_eV": -0.05, "greatest_eV": {"here": 1.0, "at_the_same_sites_in_the_perfect_film": 1.42}, "number_over_+0.8_eV": {"here": 1, "at_the_same_sites_in_the_perfect_film": 3}}, "rough_addition_to_the_shifts_beside_the_defect_if_it_were_alone,_with_no_background_or_free_carriers,_as_a_point_charge_in_the_film's_calculated_static_permittivity_eV": -0.22, "mean_seconds_for_one_hole_on_16_vCPUs,_with_the_last_two_starting_from_r²SCAN's_orbitals": {"the start in PBEsol": 212, "r²SCAN": 435, "LAK": 438, "HSE06": 2350}, "run_times": ["r²SCAN ground state, with core levels and field gradients, in VASP, 2 runs (156 to 157 atoms): 530 to 666 s each on 16 vCPUs (AMD EPYC).", "single points with a core hole in r²SCAN, then LAK, then HSE06, in VASP, 2 runs (157 atoms): 3,381 to 3,493 s each on 16 vCPUs (AMD EPYC, Intel Xeon).", "LAK ground state, with core levels and field gradients, in VASP (157 atoms): 561 s on 16 vCPUs (Intel Xeon).", "HSE06 ground state, with core levels and field gradients, in VASP (157 atoms): 2,855 s on 16 vCPUs (Intel Xeon)."]}